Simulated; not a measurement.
{"property": "hyperfine couplings of a paramagnetic defect, as ESR and ENDOR would see them", "host": "β-Ga₂O₃", "formula": "Ga2O3", "defect": "Sr on a site of Ga", "symbol": "Sr_Ga", "charge": 0, "spin_S": "1/2", "lies_on": "site 2 of Ga's 2 kinds (6 O at a mean 2.00 Å in the crystal)", "method": "Every coupling is calculated by DFT, and not measured, in the plane-wave PAW program VASP 6.6.1 (a patched build), with the tensors as in Szász, Hornos, Marsman and Gali (Phys. Rev. B 88, 075202). Each is under its method's name: the screened hybrid HSE06; DD-PBE0, an unscreened hybrid with a share of 1/ε∞ = 0.265 of exact exchange (with ε∞ from r²SCAN in our DFT code); the meta-GGA r²SCAN; or the GGA PBEsol. With less exact exchange a trapped carrier tends to spread further. The cell has 170 sites, on r²SCAN's lattice from our DFT code, with the Γ point alone, a cutoff of 405 eV and the PAW files Ga_d_GW, O and Sr_sv_GW. The starting structure and the spin came from an earlier search over sites, shapes and spins, in r²SCAN and HSE06 in our DFT code. HSE06 relaxed it at that spin, aiming at forces under 0.05 eV/Å. Each method was then made self-consistent at that one structure and spin, from HSE06's orbitals. The contact term includes VASP's perturbative term for the core's polarisation at O, which VASP finds with a GGA's potential in every method. It leaves out the frozen core's polarisation at Ga and Sr. The calculation is scalar-relativistic, with no spin–orbit coupling, and so has no g shift and no orbital term. It has no vibrations either. Nuclear spins, moments and abundances are from EasySpin's table, after Stone (IAEA INDC(NDS)-0658 and 0650).", "lab_check": "For nuclei other than transition-metal guests' own, the method passed its check against 73 measured couplings of 45 centres: HSE06's median error in a coupling's size was 7%, with 65 within 30%. DD-PBE0's was 7%, r²SCAN's 10% and PBEsol's 19%. HSE06's median error in 16 measured quadrupole couplings' sizes was 8%, and 58 of 71 centres had the point group of their source's model. Signs weren't checked, and many of the measured values were read from abstracts or from others' tables. Another 8 measured centres have no finished calculation.", "known_error": "In tests in HSE06 on a few centres, the largest coupling of the atom with the most spin changed by up to 7% in a cell twice as large (5 centres, in SiC, AlN, Si₃N₄ and HfO₂), by up to 3% with a higher cutoff and finer grids (9 centres), and by under 1% when relaxed further (10). In the first two of those tests, weaker couplings changed by up to 11% and 6%. All of those were at the Γ point. For five more centres in smaller cells of InGaZnO₄, In₂O₃ and ZnO, three of them at a mean-value point, the higher cutoff and finer grids changed none by over 4%. In narrower gaps the spin reaches further, and the errors are larger: for Se⁺ in Si, in PBEsol, 512 sites on a mesh changed the nearest Si's coupling by about 20%, and a weaker one by over a factor of two. Each PAW file was tested on a few small radicals or free ions, against all-electron X2C in PySCF in the same functional, with the coupling's operator by our own code. Each isotope below has VASP's error in a for the worst test with s-like spin, and for the worst with pure p or d spin, whose a comes from polarisation alone, where there was such a test. Those errors are percentages of the all-electron HSE06 value, and a positive one lies on the side away from zero. With p or d spin, much of r²SCAN's and PBEsol's difference from HSE06 in a is this error in the core's treatment, so b and the atoms' spins compare the functionals more fairly. The field gradients weren't tested in that way. Quadrupole couplings of B, Zn, Ga, Ge and In may be somewhat off. Searching 47 defects again, with three times the random moves, found a state that was over 0.1 eV lower at 5 of their 154 stable charges (3%), all in oxides.", "definitions": "Couplings are for H = S·A·I, with the state's whole spin S, and include the sign of the isotope's magnetic moment. The isotropic part a is the contact term. The axial part b is half of the dipolar principal value of largest size, so an axial tensor has a + 2b along its axis and a − b across it. At g = 2, 28.0 MHz splits a line by 1 mT. Vzz is the electric field gradient's principal value of largest size, and η is |Vxx − Vyy|/|Vzz|. In the methods other than HSE06, b and Vzz are from the principal values whose axes lie nearest to HSE06's. An atom's spin is the net spin, in electrons, of all the space that is nearer to it than to any other atom, so a vacancy's is shared among its neighbours. The parts by angular momentum are those within its PAW sphere, which misses much of a diffuse orbital and can take in some of a neighbour's. Places are in Å from the defect's middle. They and the axes are in the Cartesian frame of the primitive cell below. A small v is a vacancy.", "notes": ["The search met a lower state, at this charge or another, in which the host had rearranged further or another defect had formed. That state wasn't taken as a start."], "structure_in_HSE06": {"in_words": "One Sr lies on a 6-fold site of Ga, with 7 O at 2.25 to 2.95 Å.", "atoms_as_element_x_y_z_spin": ["Sr 0.00 0.00 0.00 0.01", "O -2.25 0.04 -0.09 0.00", "O 0.52 1.96 -1.07 0.00", "O 2.11 0.02 1.09 0.00", "O 0.67 -1.96 -1.19 0.66", "O -0.13 -1.70 1.74 0.00", "O -0.14 1.73 1.73 0.01", "O 2.67 -2.94 -2.05 0.30"]}, "spin_on_all_atoms_by_element": {"HSE06": {"Ga": -0.02, "O": 1.01, "Sr": 0.01}, "DD-PBE0": {"Ga": -0.02, "O": 1.0, "Sr": 0.01}, "r²SCAN": {"Ga": -0.02, "O": 1.01, "Sr": 0.01}, "PBEsol": {"Ga": -0.01, "O": 0.99, "Sr": 0.01}}, "isotopes": {"⁸⁷Sr": {"I": "9/2", "γ/2π_MHz/T": -1.851, "Q_barn": 0.305, "natural_abundance_percent": 7.0, "tests_on_radicals": {"with s-like spin": {"all_electron_a_in_HSE06_MHz": -405, "VASP's_error_percent": {"HSE06": -2, "r²SCAN": 24, "PBEsol": -1}}, "VASP's_error_in_b_in_HSE06_percent": 8}}, "¹⁷O": {"I": "5/2", "γ/2π_MHz/T": -5.774, "Q_barn": -0.0256, "natural_abundance_percent": 0.038, "tests_on_radicals": {"with s-like spin": {"all_electron_a_in_HSE06_MHz": -275, "VASP's_error_percent": {"HSE06": 3, "r²SCAN": 15, "PBEsol": 6}}, "with pure p spin": {"all_electron_a_in_HSE06_MHz": -58.8, "VASP's_error_percent": {"HSE06": 5, "r²SCAN": 69, "PBEsol": 19}}, "VASP's_error_in_b_in_HSE06_percent": 2}}, "⁶⁹Ga": {"I": "3/2", "γ/2π_MHz/T": 10.248, "Q_barn": 0.171, "natural_abundance_percent": 60.108, "tests_on_radicals": {"with s-like spin": {"all_electron_a_in_HSE06_MHz": 1783, "VASP's_error_percent": {"HSE06": -1, "r²SCAN": -3, "PBEsol": 0}}, "with pure p spin": {"all_electron_a_in_HSE06_MHz": -310, "VASP's_error_percent": {"HSE06": 22, "r²SCAN": 31, "PBEsol": 5}}, "VASP's_error_in_b_in_HSE06_percent": -2}}}, "about_the_shells": "No symmetry was imposed on the runs. The approximate point group has those of the crystal's operations that keep the nearby atoms within 0.07 Å (0.2 Å in a flexible network, if its bonds match), and the main spins and their couplings within 15%, in HSE06 or on a mesh if one was run. Spins and tensors are averaged over it, since the supercell and its k-point often have less symmetry than the defect. Where they split like nuclei by more than that, the group found is too low. A shell is the nuclei of one element that lie about as far from the defect's middle and whose principal values match within about 5% of the largest, by symmetry or by chance. Its values are their mean, and its place, neighbours and axis are those of one of them. Only the defect's own atoms, those with the most spin and the most strongly coupled are given, and none that lies nearly as close to the defect's image in the next cell. The values are for one frozen structure, whose spin can be gathered on fewer atoms than ESR finds. A real centre that hops or tunnels between like distortions shows their average, and one on another of the host's sites may differ.", "approximate_point_group": "C1", "shells": [{"nucleus": "⁸⁷Sr", "count": 1, "role": "the defect's own", "place_Å": "0.00 0.00 0.00", "from_the_nearest_atom_with_the_most_spin_Å": 2.39, "neighbours": "7 O at 2.25 to 2.95 Å", "spin_on_each_atom": {"HSE06": 0.012, "DD-PBE0": 0.012, "r²SCAN": 0.011, "PBEsol": 0.013}, "spin_in_its_sphere_in_HSE06": {"s": 0.001, "p": 0.009, "d": 0.004, "f": 0.001}, "isotropic_a_MHz": {"HSE06": -4.93, "DD-PBE0": -5.43, "r²SCAN": -3.74, "PBEsol": 1.58}, "axial_b_MHz": {"HSE06": -4.82, "DD-PBE0": -4.83, "r²SCAN": -5.39, "PBEsol": -5.93}, "principal_values_in_HSE06_MHz": [-14.6, -0.16, -0.05], "axis_of_b_in_HSE06": "-0.07 0.88 0.48", "quadrupole_coupling_eQVzz/h_MHz": {"HSE06": 80.2, "DD-PBE0": 81.0, "r²SCAN": 77.7, "PBEsol": 70.0}, "η_in_HSE06": 0.42}, {"nucleus": "¹⁷O", "count": 1, "role": "the one with the most spin in HSE06", "place_Å": "0.67 -1.96 -1.19", "neighbours": "2 Ga at 1.90 to 2.09 Å and 1 Sr at 2.39 Å", "spin_on_each_atom": {"HSE06": 0.657, "DD-PBE0": 0.669, "r²SCAN": 0.585, "PBEsol": 0.485}, "spin_in_its_sphere_in_HSE06": {"s": 0.015, "p": 0.542}, "isotropic_a_MHz": {"HSE06": -86.6, "DD-PBE0": -87.9, "r²SCAN": -108, "PBEsol": -51.9}, "core's_part_of_a_in_HSE06_MHz": 85.9, "axial_b_MHz": {"HSE06": -101, "DD-PBE0": -103, "r²SCAN": -90.2, "PBEsol": -72.4}, "principal_values_in_HSE06_MHz": [-288, 15.0, 13.1], "axis_of_b_in_HSE06": "0.80 -0.49 -0.34", "quadrupole_coupling_eQVzz/h_MHz": {"HSE06": -10.4, "DD-PBE0": -10.7, "r²SCAN": -8.76, "PBEsol": -6.41}, "η_in_HSE06": 0.77}, {"nucleus": "¹⁷O", "count": 1, "place_Å": "2.67 -2.94 -2.05", "from_the_nearest_atom_with_the_most_spin_Å": 2.38, "neighbours": "3 Ga at 1.86 to 2.05 Å", "spin_on_each_atom": {"HSE06": 0.299, "DD-PBE0": 0.292, "r²SCAN": 0.32, "PBEsol": 0.313}, "spin_in_its_sphere_in_HSE06": {"s": 0.01, "p": 0.26}, "isotropic_a_MHz": {"HSE06": -66.4, "DD-PBE0": -67.2, "r²SCAN": -75.7, "PBEsol": -44.5}, "core's_part_of_a_in_HSE06_MHz": 42.3, "axial_b_MHz": {"HSE06": -49.4, "DD-PBE0": -48.4, "r²SCAN": -51.8, "PBEsol": -48.7}, "principal_values_in_HSE06_MHz": [-165, -17.3, -16.7], "axis_of_b_in_HSE06": "0.93 -0.27 -0.26", "quadrupole_coupling_eQVzz/h_MHz": {"HSE06": 3.0, "DD-PBE0": 2.96, "r²SCAN": 2.93, "PBEsol": 2.75}, "η_in_HSE06": 0.8}, {"nucleus": "⁶⁹Ga", "count": 1, "place_Å": "-0.14 -1.56 -2.86", "from_the_nearest_atom_with_the_most_spin_Å": 1.9, "neighbours": "4 O at 1.81 to 1.90 Å", "spin_on_each_atom": {"HSE06": -0.004, "DD-PBE0": -0.004, "r²SCAN": -0.004, "PBEsol": -0.002}, "spin_in_its_sphere_in_HSE06": {"s": -0.004, "p": -0.007, "d": 0.004}, "isotropic_a_MHz": {"HSE06": -61.4, "DD-PBE0": -61.4, "r²SCAN": -63.5, "PBEsol": -50.8}, "axial_b_MHz": {"HSE06": 1.23, "DD-PBE0": 1.25, "r²SCAN": 1.16, "PBEsol": 1.13}, "principal_values_in_HSE06_MHz": [-63.8, -61.4, -58.9], "quadrupole_coupling_eQVzz/h_MHz": {"HSE06": 26.4, "DD-PBE0": 26.8, "r²SCAN": 23.7, "PBEsol": 21.3}, "η_in_HSE06": 0.54}, {"nucleus": "⁶⁹Ga", "count": 1, "place_Å": "3.24 -3.00 -0.28", "from_the_nearest_atom_with_the_most_spin_Å": 2.92, "neighbours": "4 O at 1.82 to 1.86 Å", "spin_on_each_atom": {"HSE06": -0.005, "DD-PBE0": -0.005, "r²SCAN": -0.005, "PBEsol": -0.003}, "spin_in_its_sphere_in_HSE06": {"s": -0.002, "p": -0.004}, "isotropic_a_MHz": {"HSE06": -33.1, "DD-PBE0": -32.3, "r²SCAN": -38.5, "PBEsol": -35.1}, "axial_b_MHz": {"HSE06": -0.67, "DD-PBE0": -0.68, "r²SCAN": -0.81, "PBEsol": -0.55}, "principal_values_in_HSE06_MHz": [-34.4, -32.9, -32.0], "axis_of_b_in_HSE06": "0.41 -0.03 0.91", "quadrupole_coupling_eQVzz/h_MHz": {"HSE06": 12.7, "DD-PBE0": 12.7, "r²SCAN": 12.7, "PBEsol": 12.8}, "η_in_HSE06": 0.56}, {"nucleus": "⁶⁹Ga", "count": 1, "place_Å": "0.00 -3.16 0.38", "from_the_nearest_atom_with_the_most_spin_Å": 2.09, "neighbours": "6 O at 1.93 to 2.09 Å", "spin_on_each_atom": {"HSE06": -0.003, "DD-PBE0": -0.003, "r²SCAN": -0.003, "PBEsol": -0.002}, "spin_in_its_sphere_in_HSE06": {"s": -0.002, "p": -0.003, "d": 0.001}, "isotropic_a_MHz": {"HSE06": -32.3, "DD-PBE0": -32.0, "r²SCAN": -32.9, "PBEsol": -26.0}, "axial_b_MHz": {"HSE06": 0.49, "DD-PBE0": 0.49, "r²SCAN": 0.41, "PBEsol": 0.45}, "principal_values_in_HSE06_MHz": [-33.0, -32.6, -31.3], "axis_of_b_in_HSE06": "-0.60 -0.38 0.71", "quadrupole_coupling_eQVzz/h_MHz": {"HSE06": -15.1, "DD-PBE0": -15.3, "r²SCAN": -14.0, "PBEsol": -13.1}, "η_in_HSE06": 0.97}, {"nucleus": "⁶⁹Ga", "count": 1, "place_Å": "3.08 -4.53 -3.29", "from_the_nearest_atom_with_the_most_spin_Å": 4.1, "neighbours": "6 O at 1.93 to 2.06 Å", "spin_on_each_atom": {"HSE06": 0.001, "DD-PBE0": 0.001, "r²SCAN": 0.001, "PBEsol": 0.002}, "spin_in_its_sphere_in_HSE06": {"s": -0.002, "d": 0.003}, "isotropic_a_MHz": {"HSE06": -28.9, "DD-PBE0": -28.0, "r²SCAN": -32.8, "PBEsol": -22.5}, "axial_b_MHz": {"HSE06": 2.0, "DD-PBE0": 1.98, "r²SCAN": 1.92, "PBEsol": 1.98}, "principal_values_in_HSE06_MHz": [-31.1, -30.7, -24.9], "axis_of_b_in_HSE06": "-0.11 0.79 0.60", "quadrupole_coupling_eQVzz/h_MHz": {"HSE06": 18.1, "DD-PBE0": 18.1, "r²SCAN": 17.5, "PBEsol": 16.9}, "η_in_HSE06": 0.43}, {"nucleus": "⁶⁹Ga", "count": 1, "place_Å": "3.11 -1.43 -3.27", "from_the_nearest_atom_with_the_most_spin_Å": 3.25, "neighbours": "6 O at 1.93 to 2.08 Å", "spin_on_each_atom": {"HSE06": -0.003, "DD-PBE0": -0.003, "r²SCAN": -0.003, "PBEsol": -0.002}, "spin_in_its_sphere_in_HSE06": {"s": -0.002, "p": -0.002}, "isotropic_a_MHz": {"HSE06": -27.3, "DD-PBE0": -26.7, "r²SCAN": -31.5, "PBEsol": -28.5}, "axial_b_MHz": {"HSE06": 0.35, "DD-PBE0": 0.36, "r²SCAN": 0.41, "PBEsol": 0.29}, "principal_values_in_HSE06_MHz": [-27.9, -27.4, -26.6], "axis_of_b_in_HSE06": "0.86 -0.25 -0.45", "quadrupole_coupling_eQVzz/h_MHz": {"HSE06": 9.44, "DD-PBE0": 9.44, "r²SCAN": 9.1, "PBEsol": 8.93}, "η_in_HSE06": 0.39}], "agreement_between_methods": {"about": "Each is against HSE06. The overlap is 1 − Σ|s − s′|/Σ(|s| + |s′|) over all atoms, and is 1 where their spins are the same. The counts and the mean are over the shells above that have a principal value of 5 MHz or more in HSE06, and the mean is of the changes' sizes, in the principal value whose axis lies nearest to that of HSE06's largest. DD-PBE0 has nearly HSE06's share of exact exchange in this host, so their agreement is little test.", "DD-PBE0": {"overlap_of_the_atoms'_spins": 0.99, "shells_with_the_same_sign_of_a": "8 of 8", "same_strongest_shell": true, "mean_change_in_the_largest_principal_value_percent": 2}, "r²SCAN": {"overlap_of_the_atoms'_spins": 0.93, "shells_with_the_same_sign_of_a": "8 of 8", "same_strongest_shell": true, "mean_change_in_the_largest_principal_value_percent": 7}, "PBEsol": {"overlap_of_the_atoms'_spins": 0.83, "shells_with_the_same_sign_of_a": "7 of 8", "same_strongest_shell": true, "mean_change_in_the_largest_principal_value_percent": 17}}, "host_crystal": {"space_group": "C2/m", "primitive_cell_Å": ["0.0000 3.0398 0.0000", "-1.3888 0.0000 5.6410", "6.1283 -1.5199 0.0022"], "supercell_matrix": [[-2, -2, -1], [-4, 1, 0], [1, -1, -2]], "nearest_image_Å": 12.6}, "run_times": ["a rough start in PBEsol or PBEsol+U, an HSE06 relaxation, and the couplings in HSE06 and then in the three other methods, in VASP (170 atoms): 8,094 s on 32 vCPUs (Intel Xeon)."]}